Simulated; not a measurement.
{"step": "Ni(tmeda)Cl* → Ni(tmeda)* + Cl*", "abbreviations": {"tmeda": "tetramethylethylenediamine, C6H16N2"}, "face": "NiAl(100)", "about": "Part of a network of reactions for the thermal atomic layer deposition of NiAl on itself. The slab was cut from the crystal at rev-vdW-DF2's lattice (a = 2.881 Å), and is 8.6 Å thick, with its lowest 57% of atoms held and Al outermost. In rev-vdW-DF2 its surface energy is 26% above that of the lowest face that was tried, (110), at chemical potentials midway between those of the film's equilibria with its two neighbouring solids. In rev-vdW-DF2's tests of this slab with Cl, CO and an adatom, a finer k-mesh than the energies' moved an energy of adsorption by up to 0.02 eV (1.4%), a wider cell (where the site was the same) by 0.007 eV (0.4%), and more held layers by 0.03 eV (1.9%), where the percentages are of those energies' mean size.", "method": "Plane-wave PAW DFT in our DFT code. rev-vdW-DF2 made the structures and vibrations, from starts that learned potentials proposed, and r²SCAN+rVV10, optB88-vdW and RPBE are single points on those structures. optB88-vdW is close kin to rev-vdW-DF2, so their agreement shows little, and RPBE has no dispersion, so it binds large fragments too weakly. A star marks what is adsorbed. Each fragment is alone in its cell on a clean face, where a film that grows is crowded and rough. Energies are electronic, with no zero-point energy unless they say so. The slab is Al72Ni54, with its lowest 72 atoms held, in a cell of 1.49 nm² by 27.5 Å, with a dipole correction. Its k-mesh is 2×2 shifted for structures and 3×3 shifted for energies, which are extrapolated from a Gaussian smearing of 0.2 eV. Each energy had a search for lower electronic states. rev-vdW-DF2's also tested for a magnet, and the other methods have spin only where it found one. Wavenumbers are with the slab held still, so by the reduced mass the stretch of a bond to one of its atoms is too low, by up to about half where that atom is much the lighter. Reactants and products are each at their lowest found, and apart, from runs that aren't among those timed here. Atoms count as bonded within 1.22 times the sum of their covalent radii plus 0.1 Å, and hollows of different stacking aren't told apart.", "search": "The learned potential PET-MAD began 18 scans and 40 guesses with the bonds half made, and refined the lowest, which it also tried at 24 other places. Another learned potential climbed from 32 copies of the lowest tops. DFT tried 3 of the lowest paths, and a lower one may exist. Moves between sites and conformers are taken to be faster than the step. One calculator jumped between all these structures, which is the likely cause of any warning on its trajectory's energy.", "known_errors": ["Against 15 barriers of small molecules on Ru, Rh, Ir and NiAl, derived from measurements (three are those of functionals that match molecular beams, one of them RPBE), the mean absolute error was 0.41 eV (46% of the mean size) in rev-vdW-DF2, 0.50 (55%) in r²SCAN+rVV10, 0.35 (39%) in optB88-vdW and 0.16 (18%) in RPBE. On average rev-vdW-DF2 put the 7 from the gas 0.56 eV (77%) too low, the 5 splittings on the surface 0.29 eV (31%) too low and the 3 recombinations 0.28 eV (22%) too high. In rev-vdW-DF2, 29 differences between them of over 0.2 eV (0.87 on average) were 58% off, and 86% had the right sign. So rev-vdW-DF2 missed our pass mark (0.2 eV and 25%, with differences under 50% off and 85% right in sign). RPBE met it. Trends between faces are barely tested. No measured case had a halogen, a precursor or a large ligand, or was on Mo or a silicide.", "In all 26 whole reactions that were checked against tabulated enthalpies (of metal halides, carbonyls and RuO₄), all four methods put the way from the gaseous precursor to the film too far uphill, by a mean 1.6 to 1.9 eV a molecule (47% to 57% of the mean size). Their spread doesn't show this error, and how it's shared among the steps is unknown.", "A random 162 steps were searched again on PET-MAD alone, about three times as hard and from another seed. In rev-vdW-DF2 its top was over 0.1 eV lower (about 14% of a typical barrier) in 24, and that much higher in 11. Only 10 of the lower ones were converged saddles that lead to the products, and those were at most 0.5 eV lower.", "As a test of the program alone, VASP made r²SCAN+rVV10 single points on the same structures for 1099 steps of smaller fragments without spin. Its barriers differed from our DFT code's by a mean 0.004 eV (0.6% of their mean size), and by at most 0.03."], "outcome": "The top is a saddle that was converged on DFT's forces, with a negative curvature along its mode. DFT relaxations from its two sides gave the structures before and after it. Those could stop at 0.05 eV/Å, so either may be a shelf and no true minimum.", "top_above_the_reactants_eV": {"rev-vdW-DF2": 0.17, "r²SCAN+rVV10": 0.23, "optB88-vdW": 0.16, "RPBE": 0.16, "range": "0.07 eV, 39% of their mean size (0.07 eV without RPBE)"}, "reaction_energy_eV": {"rev-vdW-DF2": -0.1, "r²SCAN+rVV10": -0.02, "optB88-vdW": -0.11, "RPBE": -0.14, "range": "0.12 eV, of values near zero (0.09 eV without RPBE)", "signs": "too near zero to tell"}, "rates": {"about": "By transition-state theory, at kT/h over the highest in free energy of the top and the two sides, with no tunnelling, diffusion or count of equivalent paths. Where two fragments meet, a constant is per site, and is to be multiplied by both coverages. The adsorbate's atoms vibrate harmonically on a rigid slab, with imaginary modes and those under 50 cm⁻¹ raised to that, which understates the entropy of what is loosely bound.", "°C": [200, 300, 400], "forward": {"rev-vdW-DF2_zero_point_change_to_the_top_eV": -0.01, "rev-vdW-DF2_prefactor_over_the_top_at_300_°C_per_s": "3.1e+12", "log10_rate_constant_per_s": {"rev-vdW-DF2": [10.8, 11.1, 11.3], "r²SCAN+rVV10": [10.1, 10.5, 10.8], "optB88-vdW": [10.9, 11.2, 11.4], "RPBE": [10.9, 11.2, 11.4], "range": [0.8, 0.7, 0.6], "range_without_RPBE": [0.8, 0.7, 0.6]}}, "backward": {"rev-vdW-DF2_zero_point_change_to_the_top_eV": 0.01, "rev-vdW-DF2_prefactor_over_the_top_at_300_°C_per_s": "2.6e+12", "log10_rate_constant_per_s": {"rev-vdW-DF2": [9.4, 9.9, 10.3], "r²SCAN+rVV10": [9.6, 10.1, 10.4], "optB88-vdW": [9.4, 10.0, 10.3], "RPBE": [9.2, 9.7, 10.1], "range": [0.4, 0.4, 0.3], "range_without_RPBE": [0.2, 0.2, 0.1]}}}, "in_rev-vdW-DF2": {"apart": {"Ni(tmeda)Cl*": "Ni to 4 Al and 1 Ni; N to 1 Al; Cl to 1 Al", "Ni(tmeda)*": "Ni to 4 Al and 1 Ni; N to 1 Al", "Cl*": "Cl to 2 Al"}, "along_the_path": {"before": {"eV_against_the_top_on_the_structures_mesh": -0.16, "parting_Ni1–Cl26_Å": 2.46, "bonded": "Ni to 4 Al and 1 Ni; N to 1 Al; Cl to 1 Al"}, "top": {"eV_against_the_top_on_the_structures_mesh": 0.0, "parting_Ni1–Cl26_Å": 3.17, "bonded": "Ni to 4 Al and 1 Ni; N to 1 Al; Cl to 1 Al"}, "after": {"eV_against_the_top_on_the_structures_mesh": -0.4, "parting_Ni1–Cl26_Å": 4.58, "bonded": "Ni to 4 Al and 1 Ni; N to 1 Al; Cl to 1 Al"}}, "at_the_top": {"bonds_to_the_slab_Å": {"Ni1–Al(s)": [2.32, 2.41, 2.41, 2.5], "Ni1–Ni(s)": [2.67], "N17–Al(s)": [2.23], "Cl26–Al(s)": [2.32]}, "own_bonds_Å": {"Ni1–N6": 2.04, "C2–N6": 1.49, "N6–C7": 1.48, "N6–C11": 1.49, "C11–C14": 1.53, "C14–N17": 1.51, "N17–C18": 1.49, "N17–C22": 1.49}, "bader_charge_e": -2.17, "bader_charges_e": {"Ni1": -1.23, "C2": 0.28, "N6": -0.92, "C7": 0.29, "C11": 0.28, "C14": 0.26, "N17": -1.09, "C18": 0.27, "C22": 0.27, "Cl26": -0.84}, "work_function_eV": {"clean": 4.24, "with_it": 3.09}, "d_band_centre_of_the_bonded_atoms_when_clean_eV": -1.97, "largest_move_of_a_slab_atom_Å": 0.2, "wavenumbers_cm-1": "68i 57 74 80 87 130 142 148 157 173 203 218 219 221 249 263 292 294 312 326 335 350 441 454 471 490 516 780 801 844 948 963 990 1003 1052 1055 1076 1086 1115 1134 1165 1173 1207 1219 1264 1292 1334 1374 1384 1392 1408 1414 1415 1421 1423 1425 1431 1439 1443 1446 1453 1460 2860 2876 2884 2887 2894 2909 2913 2942 2968 2991 2992 2998 3019 3019 3042 3057", "structure_Å": "Ni1 0.00 0.00 1.28; C2 -0.64 -1.55 3.61; H3 0.41 -1.85 3.55; H4 -1.00 -1.65 4.65; H5 -1.24 -2.21 2.96; N6 -0.78 -0.14 3.15; C7 -0.03 0.72 4.09; H8 -0.47 0.67 5.11; H9 1.01 0.38 4.13; H10 -0.03 1.76 3.74; C11 -2.24 0.19 3.19; H12 -2.65 -0.14 4.17; H13 -2.72 -0.43 2.41; C14 -2.51 1.68 2.98; H15 -1.76 2.10 2.29; H16 -2.42 2.20 3.95; N17 -3.86 2.02 2.41; C18 -4.16 3.40 2.88; H19 -4.20 3.42 3.98; H20 -3.38 4.09 2.52; H21 -5.13 3.73 2.47; C22 -4.92 1.14 2.98; H23 -5.90 1.51 2.64; H24 -4.81 0.11 2.62; H25 -4.89 1.16 4.08; Cl26 2.99 0.57 2.15; Ni(s) 0.20 0.00 -1.39; Al(s) 0.18 -2.07 0.06; Al(s) 0.15 2.07 0.05; Al(s) -1.86 -0.08 -0.11; Al(s) 2.18 -0.03 0.06; Al(s) -3.89 2.01 0.18"}}, "notes": ["Whatever has over nine atoms other than H is in a wider cell than the rest. Each energy is taken against its own cell's clean slab."], "run_times": ["a search for a fragment's poses with the learned potential PET-MAD (152 atoms): 1,132 s on 16 vCPUs (AMD EPYC).", "a search for a step's saddles with the learned potential PET-MAD (152 atoms): 810 s on 16 vCPUs (AMD EPYC).", "rev-vdW-DF2 search for a saddle and its ends in our DFT code, with the learned potential PET-MAD choosing the steps (152 atoms): 3,815 s on 16 vCPUs (Intel Xeon).", "rev-vdW-DF2 relaxation of a slab in our DFT code (126 atoms): 69 s on 16 vCPUs (Intel Xeon).", "rev-vdW-DF2 single point on a slab in our DFT code, with a search for lower electronic states, 3 runs (126 to 152 atoms): 41 to 730 s each on 16 vCPUs (AMD EPYC, Intel Xeon).", "r²SCAN+rVV10 single point on a slab in our DFT code, with a search for lower electronic states, 2 runs (126 to 152 atoms): 311 to 390 s each on 16 vCPUs (AMD EPYC, Intel Xeon).", "optB88-vdW single point on a slab in our DFT code, with a search for lower electronic states, 2 runs (126 to 152 atoms): 259 to 270 s each on 16 vCPUs (Intel Xeon).", "RPBE single point on a slab in our DFT code, with a search for lower electronic states, 2 runs (126 to 152 atoms): 73 to 196 s each on 16 vCPUs (AMD EPYC, Intel Xeon).", "searches for saddles and their ends with a learned potential, and not DFT (152 atoms): 27 s on one shared H100.", "rev-vdW-DF2 force constants of an adsorbate by finite differences in our DFT code, 5 runs (152 atoms): 847 to 2,496 s each on 16 vCPUs (AMD EPYC, Intel Xeon)."]}